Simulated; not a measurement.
{"formula": "C32H26O8", "space_group": "P-1", "property": "effective masses", "method": {"name": "r²SCAN+rVV10 without spin–orbit coupling or phonons, as the bare bands' conductivity masses, averaged over each edge's carriers at 300 K", "program": "The DFT code and BoltzTraP2 26.3.1"}, "notes": ["A carrier's mass is the harmonic mean over directions.", "The distance to the next band is the least at one k-point, among the states within 0.1 eV of the edge.", "A density-of-states mass gives the effective density of states at 300 K, and can lie under the conductivity mass where a band isn't parabolic.", "Values are capped at 50 mₑ. A heavier mass is only rough, and the interpolation's noise can make it far too light.", "Coordinates of k are in the reciprocal axes of the conventional cell."], "caution": "The crystal's structure or ground state is in some doubt; see the notes after the results.", "structure": {"cell": {"a": 6.089, "b": 9.508, "c": 11.159, "alpha": 68.54, "beta": 80.27, "gamma": 85.92}, "sites": [["C", "2i", 0.0396, 0.0689, 0.1143], ["C", "2i", 0.0552, 0.7664, 0.6334], ["C", "2i", 0.0668, 0.2254, 0.7148], ["C", "2i", 0.0884, 0.2169, 0.0256], ["C", "2i", 0.0759, 0.6742, 0.9991], ["C", "2i", 0.1537, 0.8097, 0.2214], ["C", "2i", 0.1831, 0.9677, 0.8197], ["C", "2i", 0.2045, 0.9535, 0.1379], ["C", "2i", 0.2367, 0.86, 0.5326], ["C", "2i", 0.2328, 0.1178, 0.7336], ["C", "2i", 0.2357, 0.3859, 0.364], ["C", "2i", 0.2944, 0.7089, 0.9323], ["C", "2i", 0.3008, 0.4271, 0.568], ["C", "2i", 0.3469, 0.8516, 0.8439], ["C", "2i", 0.3624, 0.4464, 0.4361], ["C", "2i", 0.4367, 0.4779, 0.6326], ["H", "2i", 0.0604, 0.1672, 0.3219], ["H", "2i", 0.0389, 0.5625, 0.071], ["H", "2i", 0.1193, 0.674, 0.7113], ["H", "2i", 0.1671, 0.9478, 0.4537], ["H", "2i", 0.2569, 0.2422, 0.974], ["H", "2i", 0.2785, 0.7206, 0.2373], ["H", "2i", 0.3336, 0.9133, 0.5778], ["H", "2i", 0.3472, 0.789, 0.4907], ["H", "2i", 0.3732, 0.9803, 0.0873], ["H", "2i", 0.4024, 0.1462, 0.6849], ["H", "2i", 0.4241, 0.6227, 0.951], ["H", "2i", 0.4831, 0.4998, 0.7863], ["H", "2i", 0.516, 0.8767, 0.7928], ["O", "2i", 0.0681, 0.2979, 0.4351], ["O", "2i", 0.0954, 0.3742, 0.6343], ["O", "2i", 0.2888, 0.4116, 0.2465], ["O", "2i", 0.3664, 0.4548, 0.7587]], "relaxed_in": "r²SCAN+rVV10", "starting_structure": "a measured one from the Crystallography Open Database"}, "values": {"electron_mass_mₑ": 3.7, "electron_masses_by_direction_mₑ": {"along a": 1.2, "at 7° from [01−1]": "over 50", "at 10° from [011]": "over 50"}, "electron_density_of_states_mass_mₑ": 6.2, "effective_density_of_conduction_states_at_300_K_per_cm3": 3.9e+20, "conduction_bottom_at": "zone-boundary point k = (0.5, 0.5, 0.5)", "distance_to_the_next_conduction_band_eV": 1.23, "hole_mass_mₑ": 11, "hole_masses_by_direction_mₑ": {"along b": 4.4, "at 21° from [10−1]": 34, "at 27° from [101]": "over 50"}, "hole_density_of_states_mass_mₑ": 8.0, "effective_density_of_valence_states_at_300_K_per_cm3": 5.6e+20, "valence_top_at": "zone-boundary point k = (0, 0, 0.5)", "distance_to_the_next_valence_band_eV": 0.16}, "ground_state": {"method": "r²SCAN+rVV10", "program": "dft", "energy_above_hull_meV_per_atom": 207, "magnetic_order": "none"}, "notes_on_the_results": {"notes": ["Electrons, whose edge lies at the zone-boundary point k = (0.5, 0.5, 0.5): 1.23 mₑ along a, 260 at 7° from [01−1] and 470 at 10° from [011], with a harmonic mean of 3.67. Their density-of-states mass, with all bands and valleys, is 6.25 mₑ. At the edge's own wavevector, the next band lies 1.37 eV higher. Among the states within 0.1 eV of the edge, that vertical distance falls to about 1.23 eV.", "Holes, whose edge lies at the zone-boundary point k = (0, 0, 0.5): 4.38 mₑ along b, 33.6 at 21° from [10−1] and 50 at 27° from [101], with a harmonic mean of 10.8. Their density-of-states mass, with all bands and valleys, is 7.96 mₑ. At the edge's own wavevector, the next band lies 0.32 eV lower. Among the states within 0.1 eV of the edge, that vertical distance falls to about 0.16 eV.", "The remaining notes are on the crystal's structure and ground state.", "In our tests on crystals of molecules, so narrow a gap in r²SCAN+rVV10 was typically 25 to 40% narrower than HSE06's, which may itself be too narrow."], "on_the_method": {"known_error": "We have no test on crystals of molecules or on bands as narrow as its electrons' and holes', whose masses depend strongly on the functional, and whose real carriers often hop as small polarons."}}, "run_times": {"this_property": ["r²SCAN+rVV10 single point with band energies, 4 runs (66 atoms, 16 k-points): from 32 s (bands at 50 k-points) to 71 s (bands at 320 k-points) on 16 vCPUs (Intel Xeon), summing to 3.6 min.", "BoltzTraP2, band interpolation and Boltzmann transport (66 atoms, 4 bands, 299 irreducible k-points): 3 s on 4 vCPUs (AMD EPYC).", "Together these used 58 vCPU-minutes."]}}